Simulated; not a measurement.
{"formula": "NbS2Cl2", "space_group": "C2/m", "property": "band gap", "method": {"name": "HSE06, without phonons or spin–orbit coupling, but for the values that name the coupling", "program": "dft", "known_error": "We have no test on such crystals, and in our tests on other compounds of early transition metals HSE06 was usually wider than the measured gap, mostly an edge of absorption, by 0.4 to 1.0 eV."}, "notes": ["Coordinates of k are in the reciprocal axes of the conventional cell."], "values": {"band_gap_eV": 2.4, "gap_type": "direct", "valence_top_at": "zone-boundary point k = (0, 1, 0.5)", "conduction_bottom_at": "zone-boundary point k = (0, 1, 0.5)", "least_direct_gap_eV": 2.4, "band_gap_with_spin_orbit_eV": 2.4}, "measured": ["Measured: band gap 1.89 eV (single crystal, 298 K, indirect, optical absorption)."], "structure": {"cell": {"a": 6.258, "b": 11.107, "c": 6.666, "beta": 110.84}, "sites": [["Nb", "4g", 0, 0.129, 0], ["S", "4i", 0.1513, 0, 0.326], ["S", "4i", 0.3448, 0, 0.1413], ["Cl", "8j", 0.2235, 0.2075, 0.769]], "relaxed_in": "r²SCAN+rVV10", "starting_structure": "a measured one from the Crystallography Open Database"}, "ground_state": {"method": "r²SCAN+rVV10", "program": "dft", "energy_above_hull_meV_per_atom": 0, "band_gap_eV": 1.64, "magnetic_order": "none"}, "notes_on_the_results": {"notes": ["Spin–orbit coupling doesn't change the gap in r²SCAN on this structure, and so is taken not to change HSE06's."]}, "run_times": {"this_property": ["HSE06 single point with band energies (10 atoms, 45 k-points, bands at 5 k-points): 14 s on 16 vCPUs (AMD EPYC).", "r²SCAN single point, 2 runs (10 atoms): 6 s (45 k-points) and 11 s (180 k-points) on 4 vCPUs (AMD EPYC).", "r²SCAN single point with band energies (10 atoms, 45 k-points, bands at 97 k-points): 5 s on 16 vCPUs (AMD EPYC).", "r²SCAN single point with band energies, 2 runs (10 atoms, 45 k-points): 13 s (bands at 22 k-points) and 15 s (bands at 28 k-points) on 4 vCPUs (AMD EPYC).", "r²SCAN+SOC single point with band energies (10 atoms, 45 k-points, with a search for the band edges over many further k-points): 11 s on 16 vCPUs (AMD EPYC).", "Together these used 11 vCPU-minutes.", "Of these, the runs added for a study of the band edges with spin–orbit coupling (methods run: r²SCAN, r²SCAN+SOC) used 7.3 vCPU-minutes.", "A calculation may also rest on runs that weren't added for it."]}}